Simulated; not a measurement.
{"formula": "MgMoO4·H2O", "space_group": "P-1", "property": "band gap under pressure", "method": {"name": "r²SCAN, from cells of slightly less and more volume with the shape and atoms relaxed, at 0 K", "program": "dft", "known_error": "In our tests of r²SCAN on nine mostly stiff crystals without moments, the gap's dE/d ln V was on average 1.0 eV from the measured one and its dE/dP 7 meV per GPa, though a soft crystal's error per GPa can be many times that."}, "notes": ["The remaining notes are on the crystal's structure and ground state.", "In a wide-gap oxide of Ti, V, Nb, Ta, Mo or W, the gap in r²SCAN is typically 0 to 15% below the measured edge of absorption, by our tests."], "caution": "Some of these results are doubtful; see the notes after them.", "structure": {"cell": {"a": 5.656, "b": 5.832, "c": 6.889, "alpha": 100.8, "beta": 95.12, "gamma": 106.34}, "sites": [["Mg", "2i", 0.1405, 0.2092, 0.1937], ["Mo", "2i", 0.2449, 0.3787, 0.7489], ["O", "2i", 0.1202, 0.1386, 0.8758], ["O", "2i", 0.1428, 0.2687, 0.4944], ["O", "2i", 0.1425, 0.6342, 0.8303], ["O", "2i", 0.4085, 0.0295, 0.2173], ["O", "2i", 0.4243, 0.5292, 0.2066], ["H", "2i", 0.3691, 0.8525, 0.1895], ["H", "2i", 0.424, 0.9057, 0.8126]], "relaxed_in": "r²SCAN", "starting_structure": "a measured one from the Crystallography Open Database"}, "values": {"gap_slope_with_pressure_meV_per_GPa": 3.1, "gap_slope_with_log_volume_eV": -0.16, "least_direct_gap_slope_with_log_volume_eV": null, "hydrostatic_bulk_modulus_GPa": 50.8}, "ground_state": {"method": "r²SCAN", "program": "dft", "energy_above_hull_meV_per_atom": 0, "band_gap_eV": 4.58, "magnetic_order": "none"}, "notes_on_the_results": {"notes": ["With 2% less and more volume (steps of 0.02 in ln V), and the shape and atoms relaxed, the pressure changes by +1.03 and −1.00 GPa, which is a bulk modulus of 50.8 GPa. Each 1% of volume changes a by 0.42%, b by 0.22% and c by 0.34%, and the angles too.", "The r²SCAN gap changes by +4 meV when squeezed and by −2 meV when stretched, so dE/d ln V is −0.16 eV and dE/dP is 3.1 meV per GPa.", "The least direct gap changes by +8 meV when squeezed and by −17 meV when stretched. Those make no single slope. The squeezed side alone gives a dE/d ln V of −0.42 eV and the stretched side −0.85, and neither counts as a result.", "A slope of under 1 eV in the volume is within the method's error, so even its sign is unsure."]}, "run_times": {"this_property": ["r²SCAN relaxation in a fixed cell, 11 runs (18 atoms, 210 k-points): from 23 s (4 steps) to 41 s (6 steps) on 16 vCPUs (AMD EPYC), summing to 5.5 min.", "r²SCAN single point with band energies, 3 runs (18 atoms, 48 k-points, bands at 100 k-points): 7 to 14 s each on 16 vCPUs (AMD EPYC), summing to 31 s.", "Together these used 97 vCPU-minutes."]}}